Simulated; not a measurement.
{"material": "amorphous SiO₂/largely crystalline HfO₂ with an oxide layer of 75% In and 25% La", "family": "dipole layers between amorphous silica and largely crystalline hafnia", "design": {"dopant": "La", "codopant": "In", "share": 75}, "added_cations_1e14_per_cm2": {"In": 5.44, "La": 1.81}, "method": "Learned potentials made this structure. NEP89 quenched the two films, and PET-MAD relaxed them, and then, with every mass set to 25 u, melted the middle of the stack at 5000 K, held it at 3200 K for 4.5 ps, cooled it to 1400 K in 9 ps and then to 100 K, and relaxed it. r²SCAN at 500 eV (PAW, Γ point, dipole correction) then relaxed it for up to 12 steps, towards 0.12 eV/Å. Atoms tagged 0 stayed where the potentials put them, and those tagged 2 moved as one body. The undoped stacks' and crystalline oxides' values were calculated beforehand in the DFT code, with the same PAW files. A threshold shift is the vacuum step of a blank, which is the same stack with a layer of HfO₂, less this stack's.", "check_against_measurements": "This method missed its check: for six elements, differences between mean shifts were 0.32 V off, where 0.25 was allowed and predicting no change gives 0.44. That supports a large change's direction, and not its size. The other quantities are unchecked. No measured shift was compared for In.", "limits": "There is no silicon channel, gate metal or fixed charge, and the layer was put at the interface by hand. The potentials have no explicit long-range electrostatics. PET-MAD's energies favour large dipoles more than r²SCAN's do, so it probably exaggerates differences between layers. The slab's free faces can set its gap. The melt's height is fixed by an assumed volume for each oxide, which the added thickness mostly repeats.", "note": "This is one small glass. Its step scatters from glass to glass by 0.6 to 1.2 V, depending on the layer, so only the mean of many is a prediction. A state's shares are as the DFT code divides it among the atoms, and another division would give other shares.", "zero_of_the_shifts": "The blank only adds HfO₂ to HfO₂, which should shift nothing, yet its vacuum step lies 0.26 ± 0.05 V from that of the stack with no layer, for an unknown cause. So the zero of these shifts is unsure by about that much, and those from the blank were mostly more negative than the measured ones. This layer's mean shift is negative from the blank and positive from the stack with no layer, so the calculation doesn't show which way it moves a threshold.", "threshold_shift_of_all_cells_V": {"mean": -0.252, "standard_error": 0.069, "cells": 127, "mean_from_the_stack_with_no_layer": 0.016}, "r2SCAN": {"vacuum_step_hafnia_less_silica_eV": -1.512, "slab_gap_eV": 3.227, "highest_filled_state_shares": {"O": 0.95, "Si": 0.0, "Hf": 0.05, "In": 0.0, "La": 0.0}, "lowest_empty_state_shares": {"O": 0.55, "Si": 0.03, "Hf": 0.07, "In": 0.32, "La": 0.02}, "threshold_shift_V": -0.047, "largest_force_left_eV_per_angstrom": 0.09, "dopants": {"In": {"effective_coordination_number": 4.4, "oxygen_bond_angstrom": 2.102, "share_of_its_oxygens_on_Si": 0.44, "share_of_its_oxygens_on_Hf": 0.63}, "La": {"effective_coordination_number": 6.31, "oxygen_bond_angstrom": 2.498, "share_of_its_oxygens_on_Si": 0.83, "share_of_its_oxygens_on_Hf": 0.25}}, "Si_O_Si_bridges": 39, "oxygens_on_one_Si": 18, "O_O_bonds": 0}, "structure_from_the_learned_potentials": {"cell_angstrom": [10.5, 10.5, 29.0], "elements": "O O Si O O O O Si Si O O Si O O O Si O O Si Si Si O O Si O O O Si O O Si Si O O O O O Si Si O O O Si Si O O Si O O Si O O O O O O O O O Si O Si Si O O O O Si Si O O Si O Hf O Hf O Hf Hf O O Hf Hf O O O O Hf O O O O O O O Hf O Hf O Hf O Hf O O Hf O O Hf O O O Hf O Hf O O O O O Hf O O O Hf O O O O Hf Hf O Hf Hf Hf O O O Hf O O O O O Hf O In O O O O La In In O In O O O La O In O O In", "tags": "01110100010100111001001000001100110001001010111011101010000110101111011111221112112122221122211211111212211122222222111112111212122112122221122211111111111111111111", "positions_angstrom": [[2.293, 9.936, 7.112], [7.96, 0.332, 9.669], [5.403, 9.676, 11.891], [2.89, 6.349, 10.722], [10.026, 10.475, 7.317], [9.383, 8.467, 11.222], [7.614, 9.796, 6.008], [3.198, 8.731, 6.518], [0.568, 2.601, 8.585], [3.217, 4.889, 15.453], [9.346, 1.275, 5.22], [2.874, 3.171, 12.278], [1.461, 1.271, 8.593], [9.196, 4.045, 5.352], [9.566, 4.388, 12.158], [6.665, 6.031, 9.648], [5.186, 0.252, 13.079], [6.15, 9.936, 8.164], [1.002, 10.329, 8.011], [8.054, 4.947, 11.867], [3.392, 6.002, 7.394], [3.493, 7.612, 7.67], [6.938, 4.174, 12.7], [0.441, 7.893, 5.717], [5.853, 1.203, 6.202], [0.282, 7.858, 7.359], [1.754, 5.787, 7.46], [6.083, 5.442, 6.659], [7.193, 7.512, 10.027], [8.384, 0.348, 18.733], [0.398, 6.431, 8.169], [9.341, 2.633, 6.141], [7.772, 4.974, 10.226], [3.414, 3.731, 10.819], [2.081, 8.043, 5.445], [0.166, 2.857, 7.043], [4.703, 9.292, 6.036], [3.828, 5.084, 10.037], [6.062, 10.117, 6.547], [10.09, 9.16, 5.136], [4.238, 2.867, 13.11], [6.029, 2.026, 8.663], [2.823, 7.64, 11.824], [9.2, 10.286, 5.912], [0.748, 9.4, 9.321], [1.214, 3.851, 9.323], [0.457, 2.934, 16.154], [9.614, 5.577, 7.574], [10.234, 0.298, 11.26], [6.743, 2.106, 15.655], [9.733, 2.26, 9.52], [6.267, 6.156, 8.102], [6.85, 8.956, 12.103], [4.55, 5.86, 6.192], [1.939, 1.86, 12.478], [10.116, 6.56, 5.205], [7.469, 5.895, 5.886], [5.995, 3.833, 6.663], [8.076, 2.392, 7.12], [6.396, 0.533, 9.293], [4.176, 8.583, 11.763], [9.087, 5.544, 5.997], [9.027, 1.211, 10.495], [3.85, 4.76, 8.363], [1.526, 8.643, 11.622], [2.56, 7.033, 13.306], [5.483, 0.207, 10.591], [0.242, 9.251, 10.826], [6.465, 2.39, 7.145], [8.253, 1.812, 11.771], [0.305, 6.557, 9.751], [7.89, 7.892, 11.441], [6.507, 4.704, 20.181], [6.258, 0.179, 18.448], [4.727, 0.556, 21.854], [8.219, 1.818, 23.433], [1.523, 5.474, 18.65], [1.062, 0.371, 19.628], [9.2, 0.225, 16.79], [6.465, 2.969, 23.862], [3.988, 7.336, 19.22], [8.322, 5.615, 19.664], [9.965, 4.404, 22.331], [2.372, 1.962, 19.72], [4.726, 5.806, 21.849], [9.972, 0.527, 23.808], [1.216, 0.561, 21.85], [4.721, 7.065, 23.431], [5.459, 5.886, 17.534], [0.052, 4.344, 15.285], [9.975, 8.219, 23.86], [8.222, 8.534, 22.047], [4.724, 8.533, 22.042], [6.384, 1.899, 19.675], [7.12, 0.886, 16.666], [4.72, 1.818, 23.434], [7.021, 3.646, 16.17], [6.735, 7.407, 17.167], [8.025, 6.538, 12.32], [4.694, 5.55, 19.498], [3.174, 4.296, 20.276], [1.217, 1.818, 23.432], [1.578, 8.302, 17.989], [1.216, 3.285, 22.041], [1.218, 7.069, 23.427], [9.027, 5.525, 17.719], [10.131, 10.11, 15.044], [1.776, 5.63, 14.51], [6.476, 0.528, 23.805], [4.719, 3.28, 22.039], [2.968, 5.776, 23.793], [9.972, 9.656, 22.334], [8.215, 5.811, 21.85], [2.968, 4.399, 22.328], [8.216, 3.284, 22.043], [1.211, 5.809, 21.847], [10.059, 9.7, 20.306], [5.5, 8.986, 17.472], [3.074, 9.722, 16.209], [4.344, 2.314, 19.802], [2.715, 9.74, 20.073], [2.969, 8.216, 23.859], [7.495, 1.784, 14.279], [3.482, 9.012, 18.346], [7.122, 7.182, 19.166], [6.47, 5.776, 23.806], [8.457, 8.73, 17.428], [6.469, 8.218, 23.864], [0.346, 6.72, 17.95], [6.475, 9.651, 22.336], [8.227, 0.56, 21.852], [1.194, 3.676, 19.521], [8.444, 8.832, 19.514], [6.468, 4.403, 22.333], [5.099, 2.189, 15.636], [9.967, 2.97, 23.86], [2.969, 0.527, 23.801], [8.221, 7.066, 23.435], [2.968, 2.968, 23.858], [1.003, 3.186, 17.604], [0.45, 0.149, 17.682], [1.221, 8.536, 22.037], [9.966, 5.777, 23.803], [2.972, 9.652, 22.334], [0.763, 6.943, 15.798], [8.383, 1.908, 20.169], [9.689, 7.177, 19.601], [7.395, 6.608, 15.516], [1.854, 4.435, 12.75], [4.35, 0.638, 18.586], [3.401, 0.965, 14.548], [0.614, 4.914, 10.926], [8.563, 4.989, 15.744], [6.635, 9.596, 20.137], [1.176, 9.061, 15.995], [5.302, 5.605, 10.424], [4.525, 3.65, 18.379], [9.843, 4.401, 20.225], [10.096, 1.62, 13.474], [9.512, 2.155, 16.121], [6.259, 2.238, 12.643], [1.411, 2.116, 15.147], [10.361, 2.016, 19.865], [4.882, 4.216, 16.408]]}, "structure_after_r2SCAN": {"cell_angstrom": [10.5, 10.5, 29.0], "elements": "O O Si O O O O Si Si O O Si O O O Si O O Si Si Si O O Si O O O Si O O Si Si O O O O O Si Si O O O Si Si O O Si O O Si O O O O O O O O O Si O Si Si O O O O Si Si O O Si O Hf O Hf O Hf Hf O O Hf Hf O O O O Hf O O O O O O O Hf O Hf O Hf O Hf O O Hf O O Hf O O O Hf O Hf O O O O O Hf O O O Hf O O O O Hf Hf O Hf Hf Hf O O O Hf O O O O O Hf O In O O O O La In In O In O O O La O In O O In", "tags": "01110100010100111001001000001100110001001010111011101010000110101111011111221112112122221122211211111212211122222222111112111212122112122221122211111111111111111111", "positions_angstrom": [[2.293, 9.936, 7.112], [8.014, 0.316, 9.62], [5.545, 9.733, 11.896], [2.996, 6.429, 10.658], [10.026, 10.475, 7.317], [9.476, 8.488, 11.206], [7.614, 9.796, 6.008], [3.198, 8.731, 6.518], [0.568, 2.601, 8.585], [3.63, 5.135, 15.385], [9.346, 1.275, 5.22], [3.013, 3.255, 12.248], [1.461, 1.271, 8.593], [9.196, 4.045, 5.352], [9.678, 4.35, 12.126], [6.745, 6.038, 9.631], [5.389, 0.302, 13.108], [6.15, 9.936, 8.164], [1.002, 10.329, 8.011], [8.169, 4.945, 11.826], [3.392, 6.002, 7.394], [3.493, 7.612, 7.67], [7.031, 4.221, 12.668], [0.441, 7.893, 5.717], [5.853, 1.203, 6.202], [0.282, 7.858, 7.359], [1.754, 5.787, 7.46], [6.083, 5.442, 6.659], [7.281, 7.514, 10.014], [8.853, 0.636, 18.676], [0.398, 6.431, 8.169], [9.341, 2.633, 6.141], [7.857, 4.978, 10.191], [3.481, 3.79, 10.774], [2.081, 8.043, 5.445], [0.166, 2.857, 7.043], [4.703, 9.292, 6.036], [3.913, 5.137, 10.011], [6.062, 10.117, 6.547], [10.09, 9.16, 5.136], [4.392, 2.932, 13.038], [6.029, 2.026, 8.663], [2.972, 7.733, 11.74], [9.2, 10.286, 5.912], [0.793, 9.376, 9.296], [1.232, 3.839, 9.324], [0.819, 3.188, 16.07], [9.614, 5.577, 7.574], [10.32, 0.321, 11.208], [7.169, 2.386, 15.587], [9.732, 2.269, 9.49], [6.267, 6.156, 8.102], [6.966, 8.96, 12.104], [4.55, 5.86, 6.192], [2.033, 1.981, 12.39], [10.116, 6.56, 5.205], [7.469, 5.895, 5.886], [5.995, 3.833, 6.663], [8.076, 2.392, 7.12], [6.445, 0.544, 9.275], [4.308, 8.681, 11.67], [9.087, 5.544, 5.997], [9.078, 1.187, 10.456], [3.85, 4.76, 8.363], [1.63, 8.675, 11.581], [2.814, 7.167, 13.244], [5.598, 0.272, 10.619], [0.328, 9.272, 10.81], [6.465, 2.39, 7.145], [8.34, 1.815, 11.727], [0.337, 6.555, 9.752], [7.995, 7.896, 11.422], [6.993, 4.994, 20.088], [6.711, 0.467, 18.386], [5.228, 0.882, 21.759], [8.72, 2.144, 23.338], [2.045, 5.74, 18.544], [1.536, 0.677, 19.529], [9.625, 0.493, 16.715], [6.966, 3.295, 23.767], [4.462, 7.623, 19.114], [8.795, 5.908, 19.576], [10.467, 4.73, 22.236], [2.856, 2.265, 19.582], [5.228, 6.132, 21.754], [10.474, 0.854, 23.712], [1.717, 0.888, 21.755], [5.222, 7.392, 23.335], [5.944, 6.177, 17.422], [0.418, 4.596, 15.212], [10.476, 8.545, 23.765], [8.724, 8.86, 21.952], [5.225, 8.859, 21.947], [6.855, 2.195, 19.585], [7.558, 1.204, 16.637], [5.221, 2.144, 23.338], [7.466, 3.94, 16.039], [7.191, 7.732, 17.082], [8.182, 6.535, 12.281], [5.185, 5.843, 19.389], [3.678, 4.593, 20.184], [1.718, 2.145, 23.337], [2.015, 8.577, 17.94], [1.717, 3.612, 21.945], [1.72, 7.395, 23.332], [9.487, 5.804, 17.642], [10.525, 10.332, 14.994], [2.129, 5.794, 14.49], [6.977, 0.854, 23.71], [5.22, 3.606, 21.943], [3.47, 6.102, 23.697], [10.473, 9.982, 22.239], [8.716, 6.138, 21.755], [3.469, 4.725, 22.233], [8.718, 3.611, 21.947], [1.712, 6.135, 21.752], [10.555, 9.995, 20.212], [5.95, 9.294, 17.384], [3.473, 9.91, 16.153], [4.826, 2.628, 19.72], [3.191, 10.047, 19.974], [3.471, 8.542, 23.763], [7.845, 1.948, 14.209], [3.934, 9.289, 18.265], [7.592, 7.473, 19.073], [6.971, 6.103, 23.711], [8.903, 9.026, 17.363], [6.971, 8.544, 23.769], [0.822, 6.972, 17.906], [6.976, 9.978, 22.241], [8.728, 0.887, 21.756], [1.679, 3.964, 19.428], [8.92, 9.128, 19.459], [6.969, 4.729, 22.238], [5.528, 2.468, 15.551], [10.468, 3.296, 23.765], [3.471, 0.853, 23.706], [8.722, 7.392, 23.339], [3.47, 3.294, 23.763], [1.361, 3.464, 17.52], [0.895, 0.44, 17.582], [1.723, 8.862, 21.941], [10.467, 6.104, 23.707], [3.474, 9.978, 22.238], [1.167, 7.16, 15.77], [8.856, 2.23, 20.066], [10.155, 7.467, 19.529], [7.876, 6.965, 15.423], [2.042, 4.551, 12.75], [4.817, 0.941, 18.51], [3.745, 1.192, 14.651], [0.76, 4.95, 10.934], [8.985, 5.321, 15.668], [7.107, 9.882, 20.068], [1.552, 9.272, 15.948], [5.39, 5.616, 10.42], [5.018, 3.948, 18.277], [10.336, 4.713, 20.122], [10.328, 1.84, 13.357], [9.882, 2.409, 16.02], [6.441, 2.262, 12.639], [1.777, 2.379, 15.072], [10.841, 2.312, 19.818], [5.333, 4.517, 16.299]]}, "run_times": ["melt and quench of 2 cells with the learned potential PET-MAD, 64 runs (164 atoms): 2,007 to 5,425 s each on 4 vCPUs (AMD EPYC, Intel Xeon).", "r²SCAN relaxation, 127 runs (164 atoms): 134 to 1,088 s each on 16 vCPUs (AMD EPYC, Intel Xeon).", "HSE06 single point, 4 runs (164 atoms): 428 to 749 s each on 16 vCPUs (AMD EPYC)."]}